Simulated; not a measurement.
{"formula": "Nd2AlO3N", "space_group": "I4mm", "property": "Pockels effect", "method": {"name": "r²SCAN perturbation theory for χ⁽²⁾, the Raman tensors, the Born charges and the vibrations at Γ, in a clamped cell at 0 K and at low optical frequency", "program": "Our DFT code, with our own scripts for combining those by Veithen, Gonze and Ghosez's formula", "known_error": "In our tests on three crystals whose gaps in r²SCAN are under 1.5 eV, CdSe's r was 0.9 times the measured one, GaAs's 1.4 times, and CuCl's had the wrong sign."}, "notes": ["r is in Voigt's notation, with x, y and z along a, b and c. Symmetry gives the entries that aren't listed, and all change sign in the inverted crystal.", "Each largest value is over all polarisations of the light and directions of the field. The field's sense, which isn't given, is the one that makes r positive, and its parts' signs follow that.", "A field E changes the refractive index n by −n³rE/2.", "The tests that give the known error had no compound of Nd.", "The remaining notes are on the crystal's structure and ground state.", "Nd is calculated as trivalent, with its 4f electrons held in the core, so their moment and levels are left out. Its PAW file is pslibrary's, regenerated with an added f projector that was set by agreement with VASP.", "The gap in r²SCAN is typically 20 to 30% too narrow, by our tests."], "structure": {"cell": {"a": 3.711, "c": 12.541}, "sites": [["Nd", "2a", 0, 0, 0], ["Nd", "2a", 0, 0, 0.2881], ["Al", "2a", 0, 0, 0.6504], ["O", "2a", 0, 0, 0.4788], ["O", "4b", 0, 0.5, 0.1382], ["N", "2a", 0, 0, 0.811]], "relaxed_in": "r²SCAN", "starting_structure": "a measured one from the Crystallography Open Database"}, "values": {"largest_r_pm_per_V": 4.51, "largest_n3r_pm_per_V": 56.5, "largest_n3r_over_the_permittivity_along_the_field_pm_per_V": 2.02, "of_the_largest_r": {"light_polarised": "at θ = 41° from z, at any φ", "field": "at θ = 75° from z and at the light's φ plus 180°", "electrons_part_pm_per_V": 1.16, "ions_part_pm_per_V": 3.35, "clamped_permittivity_along_the_field": 28.0, "vibrations_that_give_most": [{"frequency_cm-1": 191, "part_pm_per_V": 2.24, "kinetic_energy": "44% on O, 22% on N, 21% on Nd and 12% on Al"}, {"frequency_cm-1": 288, "part_pm_per_V": 0.55, "kinetic_energy": "48% on O and 48% on Al"}]}, "r_pm_per_V": {"r51": -4.4, "r33": 3.1, "r13": -1.39}, "electrons_parts_pm_per_V": {"r51": -1.23, "r33": 0.75, "r13": -1.2}, "ions_parts_pm_per_V": {"r51": -3.17, "r33": 2.35, "r13": -0.2}, "refractive_indices_for_light_polarised": {"across c": 2.343, "along c": 2.307}}, "ground_state": {"method": "r²SCAN", "program": "our DFT code", "energy_above_hull_meV_per_atom": 22, "magnetic_order_without_4f_moments": "none"}, "notes_on_the_results": {"notes": ["The electrons' response keeps r²SCAN's own gap, which is about 1.4 eV on its k-mesh, though a mesh can miss the band edges. The cell is clamped, as above its acoustic resonances, so the part that a piezoelectric strain adds is left out.", "The product n³r is largest for about the same light and field as r.", "The ratio of n³r to the clamped permittivity along the field is largest for about the same light and field as r."]}, "run_times": {"this_property": ["Our DFT code, r²SCAN DFPT Raman tensors and χ⁽²⁾ with their ground state (7 atoms, 6×6×6 k-mesh, 1,400-point k-mesh for the field's response in a reduced basis): 16 min on 16 vCPUs (AMD EPYC).", "Our DFT code, r²SCAN DFPT Γ-point phonons, permittivity and Born charges with their ground state (7 atoms, 243 k-points, 400-point k-mesh for the field's response in a reduced basis, 1,176-point k-mesh for the sum of the electric susceptibility): 2.2 min on 16 vCPUs (AMD EPYC).", "Together these used 4.9 vCPU-hours."]}}